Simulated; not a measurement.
{"formula": "CoSb", "space_group": "P6_3/mmc", "property": "magnetic ground state among collinear orders", "method": {"name": "r²SCAN", "program": "dft", "known_error": "On metals of V to Ni other than oxides and halides in our tests, it told rightly whether a magnet has a net moment or is an antiferromagnet in 82 of 96, made strong magnets' net moments 14% too large on average, and gave moments to 13 of 22 that have no magnetic order."}, "notes": ["The moments are spins alone, and a site's is that within a sphere whose radius is about 0.4 of its atom's shortest bond.", "The values with spin–orbit coupling rest on a further run, with no atom moved and the spins started along c. All the others leave it out.", "r²SCAN puts the magnetic metals Cr, Fe and Co too low in energy beside many of their compounds, so one that has been made can seem unstable, most of all where that element is among its competing phases.", "r²SCAN can give a metal moments that are too large, or that the real one lacks, and can choose the wrong order."], "caution": "Some of these results are doubtful; see the notes after them.", "values": {"magnetic_order": "antiferromagnetic", "kind_of_order_is_decided_in_this_method": true, "net_moment_μB_per_formula_unit": 0.0, "site_moments_μB": {"Co": [0.72, -0.72]}, "with_spin_orbit": {"sizes_of_spin_moments_μB": {"Co": 0.72}}, "without_it_on_the_same_k_points": {"sizes_of_spin_moments_μB": {"Co": 0.72}}, "list_of_orders": [{"order": "the ground state's order (spins opposed in all of the Co–Co pairs at 2.58 Å)", "energy_meV_per_magnetic_atom": -10.2}, {"order": "no moments", "energy_meV_per_magnetic_atom": 0}]}, "structure": {"cell": {"a": 3.871, "c": 5.158}, "sites": [["Co", "2a", 0, 0, 0], ["Sb", "2c", "1/3", "2/3", 0.25]], "relaxed_in": "r²SCAN", "starting_structure": "a measured one from the Crystallography Open Database"}, "measured": ["Measurements find no magnetic order, by magnetic and transport measurements, on single crystals of Co₁.₀₅Sb (Xian et al., Journal of Superconductivity and Novel Magnetism, 2018)."], "ground_state": {"method": "r²SCAN", "program": "dft", "energy_above_hull_meV_per_atom": 68}, "notes_on_the_results": {"notes": ["By their coarse meshes of k-points, the list's energies can be several meV off.", "Spins are opposed in all of the Co–Co pairs at 2.58 Å. The spins form alternating (102) layers, 2.0 Å apart.", "This is the lowest state found from eight collinear starts. The list's distances and energies, per Co, are from rougher runs with fewer k-points, on the structure relaxed from parallel spins. With the two compared states relaxed and with the full k-points, this state lies 13.7 meV per Co below the state without moments.", "In its magnetic order, a distortion strains the crystal by up to 0.3%, which is averaged out in the structure that is given."]}}